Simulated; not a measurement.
{"formula": "MgSiN2", "space_group": "Pna2_1", "property": "vacancy", "of": {"defect": "N vacancy", "site": ["N", "4a", 0.0484, 0.5953, 0.3594], "charge": 0}, "method": {"name": "r²SCAN supercell, relaxed in a fixed cell", "program": "dft", "known_error": "In 25 pure metals the vacancy's energy was 0.3 eV from the measured one on average and up to 1.1 eV off, and five vacancies other than O's in compounds with a gap were 0.2 to 1.1 eV too low; no alloy or metallic compound was checked, and of magnetic compounds only two oxides, whose O vacancies were 0.3 and 0.9 eV too high."}, "notes": ["It is in a supercell of 128 atoms that repeats every 11.9 Å.", "In the compound the chemical potential of N is at most its element's, and wherever it is lower, the vacancy costs less by as much.", "Only the neutral defect was calculated, though in a crystal with a gap a charged one may cost less.", "An element's sites are numbered in the order in which the structure lists them.", "The remaining notes are on the crystal's structure and ground state.", "The gap in r²SCAN is typically 20 to 30% too narrow, by our tests."], "caution": "The crystal's structure or ground state is in some doubt; see the notes after the results.", "values": {"formation_energy_with_its_atom_put_in_its_element_eV": 5.76, "the_same_with_no_atom_moved_eV": 6.06, "element_as": "N₂ molecules", "change_of_net_moment_muB": 1.0}, "structure": {"cell": {"a": 5.271, "b": 6.454, "c": 4.985}, "sites": [["Mg", "4a", 0.0846, 0.1228, 0], ["Si", "4a", 0.0701, 0.6255, 0.0124], ["N", "4a", 0.0484, 0.5953, 0.3594], ["N", "4a", 0.1094, 0.1557, 0.423]], "relaxed_in": "r²SCAN", "starting_structure": "a calculated one from the Materials Project"}, "ground_state": {"method": "r²SCAN", "program": "dft", "energy_above_hull_meV_per_atom": 0, "magnetic_order": "none"}, "notes_on_the_results": {"notes": ["Of the sites that DFT relaxed, the cheapest is N1.", "Relaxing moves the nearest atoms: 2 Si by 0.04 Å outwards on average; 2 Mg by 0.11 Å inwards on average.", "The crystal's gap in r²SCAN is 4.76 eV, and the vacancy leaves 1.0 electrons in it, about 0.5 eV above the valence band, and 1.0 electrons in it, about 2.8 eV above the valence band, and 1.0 empty states in it, about 4.1 eV above the valence band. Further empty levels lie down to about 0.1 eV under the conduction band, and further filled levels lie up to about 0.2 eV above the valence band.", "A learned potential (PET-OMat) gave DFT its first guesses, and found no other low minimum by pushing the atoms around this vacancy. Also relaxed: N2, 0.05 eV higher (its largest move is N's 0.17 Å and its highest filled level lies about 2.7 eV above the valence band).", "The remaining notes are on the crystal's structure and ground state.", "Learned potentials relaxed some other structures of this formula and put them higher, and DFT didn't calculate them, so one may still be lower."]}, "run_times": {"this_property": ["The learned potential PET-OMat, relaxations of a supercell with a vacancy (127 atoms, 2 defect positions): 62 s on 16 vCPUs (Intel Xeon).", "r²SCAN relaxation in a fixed cell, 5 runs (4 k-points): from 2.7 min (127 atoms, spin-polarised, 3 steps) to 7.7 min (127 atoms, 8 steps) on 16 vCPUs, summing to 23 min.", "r²SCAN single point, 8 runs (127 atoms, spin-polarised): from 59 s (4 k-points) to 5.3 min (16 k-points) on 16 vCPUs, summing to 19 min.", "r²SCAN single point, 2 runs (16 atoms): 5 s (32 k-points) and 10 s (128 k-points) on 4 vCPUs (Intel Xeon).", "Together these used 12 vCPU-hours.", "Its runs, timed or not, include those on the perfect crystal, but not any shared ones behind its element's energy."]}}